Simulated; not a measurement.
{"formula": "K6MnS4", "space_group": "P6_3mc", "property": "spontaneous polarisation and its reversal", "method": {"name": "r²SCAN+rVV10, by the Berry phase along a path from a relaxed non-polar structure, at 0 K", "program": "The DFT code, with our own scripts for that structure, the path, the branch and the barrier", "known_error": "In our tests on 22 ferroelectric phases, the polarisation at 0 K was typically 28% from the one measured at finite temperature and usually too high, by half or more in all five with barriers under 5 meV per atom. At worst it was 6.6 times the measured one in SrBi₂Ta₂O₉ and 3.5 times in Sn₂P₂S₆, or 1.9 and 2.3 times other published values, which we took up only after seeing those misses. No measurement tests the barrier or the field."}, "notes": ["The polarisation by this route is the change from the reference, a non-polar structure halfway to the reversed crystal, on the one branch that the Berry phase follows over 7 points of a path from there to the crystal, which are interpolated and not relaxed. It is the charge that this route carries, and one that moves other atoms, or turns whole molecules, can give another size or the opposite sign.", "The reference was relaxed with its symmetry held, and is given with its own axes, origin and order of sites.", "The shifts of the crystal's sites run from the reference to the crystal, and are measured from the mean of the S atoms.", "The reference is the top of the path. Another route could be easier.", "Of six far references that were found, DFT was given only the two that a learned potential, PET-OMat, chose after relaxing each itself. No value here is the potential's.", "References were sought only in the crystal's primitive cell. An antipolar order that needs a larger cell wasn't tried, and could lie far lower, even below the crystal.", "Beside a near reference, a far one is taken for the top of the polar well only where a firm path with a low barrier leads to it.", "The remaining notes are on the crystal's structure and ground state.", "Without a U, the gap in r²SCAN+rVV10 of a compound with moments on an open d shell can be several times too narrow.", "r²SCAN+rVV10 can choose the wrong magnetic order, or give one to a crystal that really has none."], "caution": "Some of these results are doubtful; see the notes after them.", "structure": {"cell": {"a": 9.815, "c": 7.583}, "sites": [["K", "6c", 0.1467, 0.8533, 0], ["K", "6c", 0.4717, 0.5283, 0.3199], ["Mn", "2b", "1/3", "2/3", 0.704], ["S", "2b", "1/3", "2/3", 0.0272], ["S", "6c", 0.196, 0.804, 0.6048]], "relaxed_in": "r²SCAN+rVV10", "starting_structure": "a measured one from the Crystallography Open Database"}, "values": {"spontaneous_polarisation_μC_per_cm2": null, "switching_barrier_upper_bound_meV_per_atom": 71.1, "polar_well_depth_upper_bound_meV_per_atom": 71.1, "ideal_switching_field_upper_bound_MV_per_cm": null, "polarisation_by_this_route_μC_per_cm2": 2.4, "its_components_along_the_axes_μC_per_cm2": {"c": -2.4}, "quanta_between_branches_μC_per_cm2": {"c": 19.2}, "shifts_along_the_polarisation_Å": {"K1": 0.65, "K2": 0.12, "Mn": -0.9, "S1": 0.44, "S2": -0.15}, "reference_band_gap_eV": 1.85, "reference_energy_above_the_crystal_meV_per_atom": 71.1, "reference_structure": {"space_group": "P6_3/mmc", "cell": {"a": 10.081, "c": 6.968}, "sites": [["K", "6g", 0.5, 0, 0], ["K", "6h", 0.8464, 0.6928, 0.25], ["Mn", "2c", "1/3", "2/3", 0.25], ["S", "2d", "1/3", "2/3", 0.75], ["S", "6h", 0.1957, 0.3914, 0.25]]}}, "ground_state": {"method": "r²SCAN+rVV10", "program": "dft", "energy_above_hull_meV_per_atom": 0, "magnetic_order": "antiferromagnetic"}, "notes_on_the_results": {"notes": ["The polarisation is given as this route's and not as the crystal's, since the route carries so little charge for its barrier that a field is unlikely to drive it.", "No switching field is given, since the polarisation, as interpolated over 4 even steps, grows only slowly along part of the path, or falls there.", "The path has a gap at every point that was calculated.", "The search went on to far references, which take a large shear, or a shift of over 1.2 Å for some atom or 0.56 Å as a root mean square. Their paths' values are printed only for comparison, since a real crystal may well not switch by so long a route.", "A far one, in space group Cmce, lies 192 meV per atom above the crystal. Its unrelaxed path's barrier is 192 meV per atom, and it carries 31.2 μC/cm².", "A far one, in space group C2/c, lies 58.4 meV per atom above the crystal. Its unrelaxed path's barrier is 391 meV per atom, and it carries 31.2 μC/cm²."]}, "run_times": {"this_property": ["r²SCAN+rVV10 relaxation, 6 runs (22 atoms, spin-polarised): from 22 s (16 k-points, 2 steps) to 67 s (16 k-points, 15 steps) on 16 vCPUs (Intel Xeon), summing to 4.0 min.", "r²SCAN+rVV10 single point, 3 runs (22 atoms, spin-polarised): from 36 s (54 k-points) to 70 s (75 k-points) on 16 vCPUs (Intel Xeon), summing to 2.7 min.", "r²SCAN+rVV10 single point with band energies, 6 runs (22 atoms, spin-polarised): from 27 s (54 k-points, bands at 5 k-points) to 88 s (96 k-points, bands at 24 k-points) on 16 vCPUs (Intel Xeon), summing to 5.8 min.", "r²SCAN+rVV10 single point with Berry-phase polarisation, 27 runs (22 atoms, 36 k-points, spin-polarised): 14 to 72 s each on 16 vCPUs, summing to 17 min.", "The learned potential PET-OMat, screening of polarisation-switching paths (22 atoms, 6 paths): 82 s on 4 vCPUs (AMD EPYC).", "Together these used 8.0 vCPU-hours."]}}